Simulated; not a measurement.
{"material": "amorphous SiO₂/largely crystalline HfO₂ with an oxide layer of 50% Mg and 50% Nb", "family": "dipole layers between amorphous silica and largely crystalline hafnia", "design": {"dopant": "Nb", "codopant": "Mg", "share": 50}, "added_cations_1e14_per_cm2": {"Mg": 3.63, "Nb": 3.63}, "method": "Learned potentials made this structure. NEP89 quenched the two films, and PET-MAD relaxed them, and then, with every mass set to 25 u, melted the middle of the stack at 5000 K, held it at 3200 K for 4.5 ps, cooled it to 1400 K in 9 ps and then to 100 K, and relaxed it. r²SCAN at 500 eV (PAW, Γ point, dipole correction) then relaxed it for up to 12 steps, towards 0.12 eV/Å. Atoms tagged 0 stayed where the potentials put them, and those tagged 2 moved as one body. The undoped stacks' and crystalline oxides' values were calculated beforehand in the DFT code, with the same PAW files. A threshold shift is the vacuum step of a blank, which is the same stack with a layer of HfO₂, less this stack's.", "check_against_measurements": "This method missed its check: for six elements, differences between mean shifts were 0.32 V off, where 0.25 was allowed and predicting no change gives 0.44. That supports a large change's direction, and not its size. The other quantities are unchecked. No measured shift was compared for Nb.", "limits": "There is no silicon channel, gate metal or fixed charge, and the layer was put at the interface by hand. The potentials have no explicit long-range electrostatics. PET-MAD's energies favour large dipoles more than r²SCAN's do, so it probably exaggerates differences between layers. The slab's free faces can set its gap. The melt's height is fixed by an assumed volume for each oxide, which the added thickness mostly repeats.", "note": "This is one small glass. Its step scatters from glass to glass by 0.6 to 1.2 V, depending on the layer, so only the mean of many is a prediction. A state's shares are as the DFT code divides it among the atoms, and another division would give other shares.", "zero_of_the_shifts": "The blank only adds HfO₂ to HfO₂, which should shift nothing, yet its vacuum step lies 0.26 ± 0.05 V from that of the stack with no layer, for an unknown cause. So the zero of these shifts is unsure by about that much, and those from the blank were mostly more negative than the measured ones. This layer's mean shift is negative from the blank and positive from the stack with no layer, so the calculation doesn't show which way it moves a threshold.", "threshold_shift_of_all_cells_V": {"mean": -0.062, "standard_error": 0.082, "cells": 128, "mean_from_the_stack_with_no_layer": 0.203}, "r2SCAN": {"vacuum_step_hafnia_less_silica_eV": -1.353, "slab_gap_eV": 3.412, "highest_filled_state_shares": {"Si": 0.0, "O": 0.95, "Hf": 0.05, "Mg": 0.0, "Nb": 0.0}, "lowest_empty_state_shares": {"Si": 0.01, "O": 0.34, "Hf": 0.07, "Mg": 0.01, "Nb": 0.58}, "threshold_shift_V": -0.669, "largest_force_left_eV_per_angstrom": 0.082, "dopants": {"Mg": {"effective_coordination_number": 3.83, "oxygen_bond_angstrom": 1.985, "share_of_its_oxygens_on_Si": 0.62, "share_of_its_oxygens_on_Hf": 0.12}, "Nb": {"effective_coordination_number": 4.9, "oxygen_bond_angstrom": 1.935, "share_of_its_oxygens_on_Si": 0.33, "share_of_its_oxygens_on_Hf": 0.39}}, "Si_O_Si_bridges": 41, "oxygens_on_one_Si": 14, "O_O_bonds": 0}, "structure_from_the_learned_potentials": {"cell_angstrom": [10.5, 10.5, 29.0], "elements": "Si O Si O Si O Si Si O O O Si O Si O O O Si O O O O Si O Si O O O O Si O O O O O O Si Si Si Si Si O O O O O Si O O O O O O O O O Si O O O Si Si O O O Si O Si O O Si Si O O Hf Hf O O Hf O Hf O O O O Hf Hf O Hf O Hf O O Hf O O O O O Hf O Hf O O O O Hf O O O O Hf O O Hf O O Hf Hf O O Hf O Hf Hf O Hf O O O Hf O O O Hf O O O O O O Hf Hf O O Mg O O O Mg O Nb Mg O Nb O Mg Nb O Nb O O O O O O", "tags": "0101000011111101111111011001100100101110100001111000001000010100110100101212211221211221122211122111212111112212111122111222121212212212221212221111111111111111111111", "positions_angstrom": [[3.743, 9.258, 7.36], [0.818, 2.795, 11.83], [0.996, 9.025, 6.518], [8.324, 2.251, 15.055], [5.669, 6.847, 7.526], [3.729, 0.395, 7.573], [1.188, 6.043, 6.199], [9.689, 3.949, 5.968], [0.642, 8.24, 15.701], [3.261, 1.47, 15.842], [4.613, 4.805, 10.306], [8.73, 0.942, 9.364], [1.716, 9.748, 10.707], [1.404, 3.994, 10.856], [6.398, 7.084, 8.951], [5.566, 2.47, 14.095], [4.392, 2.508, 11.459], [5.546, 5.552, 11.428], [0.147, 4.507, 9.982], [8.696, 9.868, 9.76], [5.683, 4.434, 12.673], [2.486, 3.334, 9.819], [3.985, 4.706, 6.32], [8.885, 3.549, 12.54], [1.79, 7.904, 14.631], [5.349, 4.508, 5.394], [6.988, 3.467, 7.228], [9.112, 1.678, 10.737], [0.688, 4.644, 16.132], [10.188, 5.199, 8.633], [9.614, 4.097, 7.595], [4.398, 6.534, 18.242], [8.946, 6.193, 8.918], [3.477, 3.138, 6.559], [3.388, 3.474, 13.897], [4.702, 2.614, 8.64], [4.09, 3.301, 10.009], [8.602, 9.11, 11.161], [4.655, 3.167, 12.92], [4.295, 1.884, 7.256], [9.768, 2.338, 12.086], [2.595, 9.152, 6.211], [4.532, 5.652, 7.571], [8.241, 4.316, 5.262], [0.747, 9.041, 8.129], [1.612, 8.113, 13.029], [0.987, 8.569, 11.62], [8.105, 7.638, 10.894], [7.589, 9.745, 12.265], [8.18, 1.117, 6.224], [0.695, 7.567, 5.852], [9.844, 1.242, 8.233], [0.072, 10.287, 6.03], [0.232, 5.026, 5.381], [3.165, 8.672, 14.967], [2.716, 5.594, 5.795], [6.854, 4.629, 6.077], [5.634, 1.477, 6.444], [7.288, 1.22, 8.635], [9.936, 1.215, 13.299], [9.772, 1.103, 6.582], [9.507, 1.124, 14.858], [5.046, 8.304, 7.023], [3.22, 8.6, 8.753], [7.041, 5.396, 10.769], [7.658, 6.54, 9.822], [6.85, 6.189, 6.586], [1.733, 8.726, 9.385], [0.929, 5.877, 7.81], [10.278, 2.436, 5.784], [2.067, 5.469, 16.206], [7.044, 1.832, 7.139], [6.711, 9.97, 18.121], [3.046, 2.986, 21.725], [5.594, 1.168, 18.552], [1.798, 6.478, 23.312], [5.901, 4.732, 23.735], [1.679, 8.187, 19.418], [2.816, 9.975, 19.548], [0.651, 4.728, 23.738], [1.798, 2.98, 23.311], [4.199, 1.121, 20.056], [8.296, 2.979, 21.726], [6.944, 8.18, 19.878], [9.541, 1.231, 19.996], [9.709, 8.228, 22.207], [7.048, 2.98, 23.312], [2.125, 6.256, 14.742], [2.572, 2.969, 19.587], [0.653, 8.228, 23.732], [4.46, 8.232, 22.207], [5.575, 9.982, 21.922], [4.042, 4.669, 20.102], [5.328, 4.702, 18.553], [9.448, 4.697, 20.046], [0.653, 1.23, 23.734], [8.295, 6.483, 21.725], [4.214, 9.908, 17.982], [1.631, 4.89, 19.585], [5.557, 8.296, 18.485], [3.094, 4.734, 23.684], [8.26, 6.577, 19.61], [0.324, 6.476, 21.922], [6.922, 6.972, 17.51], [4.192, 8.297, 20.074], [1.642, 10.05, 17.661], [8.193, 9.94, 19.608], [9.424, 8.26, 20.159], [0.326, 2.98, 21.921], [3.044, 9.979, 21.724], [8.64, 1.831, 17.715], [9.71, 4.728, 22.208], [4.039, 2.883, 18.134], [5.086, 6.924, 12.07], [0.164, 1.057, 18.007], [8.653, 10.23, 15.072], [8.345, 1.234, 23.683], [1.796, 9.978, 23.309], [0.421, 8.298, 17.736], [1.676, 1.118, 19.657], [5.795, 9.324, 14.427], [9.71, 1.231, 22.208], [5.902, 1.23, 23.737], [7.046, 6.481, 23.31], [8.283, 2.876, 19.614], [3.095, 8.23, 23.682], [2.857, 6.52, 19.589], [3.094, 1.232, 23.677], [9.579, 9.751, 18.062], [8.342, 4.731, 23.68], [4.46, 4.732, 22.208], [6.786, 5.224, 19.724], [8.345, 8.231, 23.684], [8.294, 9.982, 21.726], [0.112, 4.85, 18.127], [5.574, 2.981, 21.923], [3.045, 6.481, 21.725], [5.903, 8.233, 23.734], [9.692, 6.705, 18.091], [0.322, 9.979, 21.922], [7.913, 7.42, 14.632], [4.462, 1.23, 22.206], [7.048, 9.981, 23.313], [5.574, 6.482, 21.92], [8.65, 4.262, 17.729], [4.596, 7.835, 13.721], [9.985, 9.002, 11.995], [0.151, 1.202, 15.963], [6.568, 3.019, 18.557], [7.372, 3.558, 13.59], [0.848, 2.953, 18.297], [4.33, 2.864, 15.785], [1.771, 4.523, 13.591], [5.909, 1.851, 16.526], [6.867, 6.194, 15.763], [5.303, 6.556, 15.036], [3.1, 10.095, 16.301], [7.519, 9.167, 14.067], [1.121, 7.515, 10.344], [7.586, 3.104, 16.611], [2.01, 5.072, 11.842], [7.825, 4.647, 15.175], [1.815, 6.425, 17.52], [7.01, 1.148, 20.002], [3.344, 4.516, 16.297], [5.929, 4.414, 16.578]]}, "structure_after_r2SCAN": {"cell_angstrom": [10.5, 10.5, 29.0], "elements": "Si O Si O Si O Si Si O O O Si O Si O O O Si O O O O Si O Si O O O O Si O O O O O O Si Si Si Si Si O O O O O Si O O O O O O O O O Si O O O Si Si O O O Si O Si O O Si Si O O Hf Hf O O Hf O Hf O O O O Hf Hf O Hf O Hf O O Hf O O O O O Hf O Hf O O O O Hf O O O O Hf O O Hf O O Hf Hf O O Hf O Hf Hf O Hf O O O Hf O O O Hf O O O O O O Hf Hf O O Mg O O O Mg O Nb Mg O Nb O Mg Nb O Nb O O O O O O", "tags": "0101000011111101111111011001100100101110100001111000001000010100110100101212211221211221122211122111212111112212111122111222121212212212221212221111111111111111111111", "positions_angstrom": [[3.743, 9.258, 7.36], [0.859, 2.707, 11.798], [0.996, 9.025, 6.518], [8.271, 1.82, 14.88], [5.669, 6.847, 7.526], [3.729, 0.395, 7.573], [1.188, 6.043, 6.199], [9.689, 3.949, 5.968], [0.566, 7.835, 15.62], [3.215, 1.104, 15.637], [4.575, 4.744, 10.305], [8.721, 0.87, 9.331], [1.696, 9.624, 10.744], [1.394, 3.947, 10.813], [6.398, 7.084, 8.951], [5.543, 2.204, 13.938], [4.329, 2.386, 11.366], [5.57, 5.411, 11.408], [0.121, 4.478, 9.98], [8.64, 9.783, 9.675], [5.687, 4.239, 12.604], [2.446, 3.309, 9.74], [3.985, 4.706, 6.32], [8.959, 3.381, 12.556], [1.704, 7.552, 14.53], [5.349, 4.508, 5.394], [6.988, 3.467, 7.228], [9.136, 1.56, 10.712], [0.688, 4.248, 15.91], [10.188, 5.199, 8.633], [9.614, 4.097, 7.595], [4.359, 6.11, 18.078], [8.946, 6.193, 8.918], [3.477, 3.138, 6.559], [3.356, 3.235, 13.819], [4.702, 2.614, 8.64], [4.042, 3.256, 9.979], [8.531, 9.045, 11.09], [4.626, 2.989, 12.838], [4.295, 1.884, 7.256], [9.825, 2.179, 12.051], [2.595, 9.152, 6.211], [4.532, 5.652, 7.571], [8.241, 4.316, 5.262], [0.747, 9.041, 8.129], [1.444, 7.823, 12.955], [0.909, 8.417, 11.572], [8.045, 7.549, 10.914], [7.495, 9.671, 12.176], [8.18, 1.117, 6.224], [0.695, 7.567, 5.852], [9.844, 1.242, 8.233], [0.072, 10.287, 6.03], [0.232, 5.026, 5.381], [3.074, 8.343, 14.843], [2.716, 5.594, 5.795], [6.854, 4.629, 6.077], [5.634, 1.477, 6.444], [7.288, 1.22, 8.635], [10.026, 0.995, 13.183], [9.772, 1.103, 6.582], [9.512, 0.752, 14.699], [5.046, 8.304, 7.023], [3.22, 8.6, 8.753], [7.041, 5.271, 10.693], [7.635, 6.474, 9.807], [6.85, 6.189, 6.586], [1.727, 8.675, 9.376], [0.929, 5.877, 7.81], [10.278, 2.436, 5.784], [2.047, 5.11, 16.054], [7.044, 1.832, 7.139], [6.658, 9.536, 17.929], [2.989, 2.544, 21.532], [5.542, 0.733, 18.351], [1.74, 6.035, 23.119], [5.843, 4.29, 23.543], [1.635, 7.764, 19.288], [2.767, 9.558, 19.377], [0.594, 4.286, 23.545], [1.741, 2.538, 23.119], [4.149, 0.697, 19.865], [8.238, 2.537, 21.533], [6.895, 7.747, 19.688], [9.484, 0.805, 19.811], [9.652, 7.786, 22.015], [6.99, 2.538, 23.119], [2.108, 5.927, 14.621], [2.52, 2.543, 19.404], [0.596, 7.786, 23.539], [4.403, 7.79, 22.014], [5.518, 9.539, 21.729], [3.981, 4.218, 19.909], [5.262, 4.268, 18.363], [9.399, 4.258, 19.855], [0.596, 0.788, 23.542], [8.237, 6.041, 21.532], [4.158, 9.498, 17.797], [1.572, 4.465, 19.403], [5.503, 7.871, 18.304], [3.037, 4.291, 23.491], [8.205, 6.131, 19.42], [0.266, 6.034, 21.729], [6.9, 6.566, 17.326], [4.149, 7.877, 19.886], [1.576, 9.628, 17.533], [8.121, 9.509, 19.415], [9.396, 7.818, 19.938], [0.268, 2.538, 21.729], [2.987, 9.537, 21.531], [8.584, 1.406, 17.533], [9.653, 4.286, 22.016], [3.99, 2.433, 17.933], [5.178, 6.788, 12.072], [0.111, 0.637, 17.856], [8.725, 9.812, 14.836], [8.288, 0.791, 23.49], [1.739, 9.536, 23.116], [0.334, 7.873, 17.658], [1.62, 0.701, 19.508], [5.792, 9.021, 14.419], [9.653, 0.788, 22.015], [5.845, 0.788, 23.544], [6.989, 6.039, 23.118], [8.223, 2.447, 19.42], [3.038, 7.788, 23.489], [2.805, 6.094, 19.406], [3.037, 0.79, 23.484], [9.506, 9.35, 17.89], [8.284, 4.289, 23.487], [4.403, 4.289, 22.016], [6.722, 4.803, 19.52], [8.288, 7.789, 23.491], [8.237, 9.54, 21.534], [0.071, 4.401, 17.927], [5.517, 2.538, 21.73], [2.988, 6.038, 21.532], [5.846, 7.791, 23.542], [9.638, 6.243, 17.906], [0.264, 9.537, 21.729], [7.814, 7.04, 14.393], [4.405, 0.788, 22.013], [6.991, 9.538, 23.12], [5.516, 6.04, 21.728], [8.611, 3.812, 17.558], [4.553, 7.559, 13.723], [9.92, 8.916, 11.906], [0.137, 0.821, 15.821], [6.506, 2.596, 18.378], [7.354, 3.216, 13.452], [0.832, 2.525, 18.094], [4.274, 2.507, 15.646], [1.614, 4.138, 13.501], [5.861, 1.438, 16.335], [6.836, 5.818, 15.582], [5.23, 6.2, 14.959], [3.006, 9.756, 16.16], [7.468, 8.826, 13.893], [1.073, 7.423, 10.253], [7.518, 2.681, 16.428], [2.009, 4.958, 11.851], [7.797, 4.245, 15.056], [1.762, 6.032, 17.378], [6.952, 0.715, 19.8], [3.312, 4.157, 16.237], [5.872, 4.004, 16.394]]}, "run_times": ["melt and quench of 2 cells with the learned potential PET-MAD, 64 runs (166 atoms): 3,460 to 5,289 s each on 4 vCPUs (AMD EPYC).", "r²SCAN relaxation, 128 runs (166 atoms): 103 to 1,461 s each on 16 vCPUs (AMD EPYC, Intel Xeon).", "HSE06 single point, 4 runs (166 atoms): 423 to 511 s each on 16 vCPUs (AMD EPYC)."]}